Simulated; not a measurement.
{"formula": "FeNbTe4", "space_group": "Pmn2_1", "property": "band gap", "method": {"name": "HSE06, without phonons or spin–orbit coupling", "program": "dft", "known_error": "In our tests HSE06 left no gap in two magnets that are measured to have one of about 1 eV or more."}, "notes": ["The calculation keeps the crystal's symmetry, so it could miss a gap that needs orbitals or charges to order, or atoms to pair.", "Spin–orbit coupling, which is left out, can open a gap in a partly filled 4d or 5d shell.", "The remaining notes are on the crystal's structure and ground state.", "r²SCAN+rVV10 can give a metal moments that are too large, or that the real one lacks, and can choose the wrong order."], "caution": "The crystal's structure or ground state is in some doubt; see the notes after the results.", "values": {"band_gap_eV": 0.0}, "structure": {"cell": {"a": 3.668, "b": 12.595, "c": 13.286}, "sites": [["Fe", "2a", 0, 0.0369, 0], ["Fe", "2a", 0, 0.2597, 0.4866], ["Nb", "2a", 0, 0.554, 1.0012], ["Nb", "2a", 0, 0.7749, 0.4917], ["Te", "2a", 0, 0.0687, 0.3964], ["Te", "2a", 0, 0.1675, 0.8472], ["Te", "2a", 0, 0.3495, 0.1071], ["Te", "2a", 0, 0.3874, 0.6446], ["Te", "2a", 0, 0.5709, 0.389], ["Te", "2a", 0, 0.6944, 0.8505], ["Te", "2a", 0, 0.8461, 0.0876], ["Te", "2a", 0, 0.9204, 0.6386]], "relaxed_in": "r²SCAN+rVV10", "starting_structure": "a guess, made by putting other elements into another crystal's structure, and relaxing or resizing it with learned potentials"}, "ground_state": {"method": "r²SCAN+rVV10", "program": "dft", "energy_above_hull_meV_per_atom": 29, "band_gap_eV": 0.0, "band_gap_with_spin_orbit_eV": 0.0, "magnetic_order": "ferrimagnetic", "kind_of_order_is_decided_in_this_method": false}, "notes_on_the_results": {"notes": ["Neither spin has a gap at the Fermi level in HSE06.", "The remaining notes are on the crystal's structure and ground state.", "The magnetic order is undecided, since the lowest states are too close to rank with confidence."]}, "run_times": {"this_property": ["HSE06 single point with band energies, 2 runs (24 atoms, 24 k-points, bands at 11 k-points, spin-polarised): 3.4 to 3.8 min each on 32 vCPUs (AMD EPYC).", "PBEsol+U single point, 8 runs (24 atoms, 4 k-points, spin-polarised): 18 to 37 s each on 4 vCPUs (AMD EPYC), summing to 3.6 min.", "PBEsol+U search for the lowest filling of the orbitals (24 atoms, 4 k-points, spin-polarised, light settings): 3.6 min on 4 vCPUs (AMD EPYC).", "Together these used 4.3 vCPU-hours."]}}